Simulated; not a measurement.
{"formula": "Rb2ZrF6", "space_group": "Cmcm", "property": "spin–orbit splittings at the band edges", "method": {"name": "r²SCAN with spin–orbit coupling", "program": "dft", "known_error": "In our tests on 11 semiconductors with no atom heavier than tellurium, r²SCAN's split-off energies were typically 5% under the measured ones (in Carrier and Wei, arXiv:cond-mat/0403409), while its gaps are usually too narrow, and its spin splittings have had only one test against measurement (Sakano et al., arXiv:1205.3005)."}, "notes": ["The bands, and so the gap, were made self-consistent with spin–orbit coupling, with no atom moved.", "The crystal has an inversion, which with time reversal keeps every level twofold, so no band's spins are split.", "The remaining notes are on the crystal's structure and ground state.", "The gap of a halide in r²SCAN is typically 25 to 35% too narrow, by our tests."], "values": {"r²SCAN_gap_without_the_coupling_eV": 6.59, "r²SCAN_gap_with_the_coupling_eV": 6.58, "valence_top_at": "Γ", "conduction_bottom_at": "Γ", "valence_spin_splitting_meV": 0, "valence_spin_splitting_coefficient_α_eV_Å": 0, "conduction_spin_splitting_meV": 0, "conduction_spin_splitting_coefficient_α_eV_Å": 0}, "structure": {"cell": {"a": 6.787, "b": 11.958, "c": 7.006}, "sites": [["Rb", "8f", 0, 0.1556, 0.0007], ["Zr", "4c", 0, 0.451, 0.25], ["F", "8f", 0, 0.4042, 0.5452], ["F", "8g", 0.1833, 0.3097, 0.25], ["F", "8g", 0.2164, 0.0092, 0.25]], "relaxed_in": "r²SCAN", "starting_structure": "a guess, made by putting other elements into another crystal's structure, and relaxing or resizing it with learned potentials"}, "ground_state": {"method": "r²SCAN", "program": "dft", "energy_above_hull_meV_per_atom": 0, "magnetic_order": "none"}, "notes_on_the_results": {"notes": ["Without the coupling, neither edge is a threefold level that lies clear of the other bands, so no split-off energy is given."]}, "run_times": {"this_property": ["r²SCAN+SOC single point with band energies (18 atoms, 36 k-points, with a search for the band edges over many further k-points): 33 s on 16 vCPUs (Intel Xeon)."]}}